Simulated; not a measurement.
{"formula": "Ba5Ag2Sn", "space_group": "I4/mcm", "property": "Bader charges", "method": {"name": "r²SCAN, with Bader's analysis of the density", "program": "our DFT code", "known_error": "In our tests on over 100 crystals, our DFT code's and VASP's mean charges of an element differed by 0.01 e in the median, and by about 0.3 e at most, in perchlorates, where our DFT code's match a calculation with all the electrons."}, "notes": ["A Bader charge is not an oxidation state: in a salt it's usually smaller, and in an alloy it also counts how the atoms share the space.", "Our own script averages the atoms' charges, and gives any maximum of the density on a bond between two like atoms of a non-metal or metalloid to those atoms.", "Electrons between the atoms, as in an electride, count as an atom's unless the density has a maximum there.", "The values leave out spin–orbit coupling."], "values": {"mean_charges_e": {"Ba": 0.99, "Ag": -1.32, "Sn": -2.24}, "mean_basin_volumes_Å3": {"Ba": 36.1, "Ag": 41.7, "Sn": 63.1}, "electrons_outside_the_atoms_per_formula_unit": 0.07}, "structure": {"cell": {"a": 9.062, "c": 16.022}, "sites": [["Ba", "4c", 0, 0, 0], ["Ba", "16l", 0.1741, 0.6741, 0.1447], ["Ag", "8h", 0.3875, 0.8875, 0], ["Sn", "4a", 0, 0, 0.25]], "relaxed_in": "r²SCAN", "starting_structure": "a calculated one from the Alexandria database"}, "ground_state": {"method": "r²SCAN", "program": "our DFT code", "energy_above_hull_meV_per_atom": 33, "magnetic_order": "none"}, "notes_on_the_results": {"notes": ["The density has maxima away from the nuclei, whose 0.07 electrons per formula unit belong to no atom."]}, "run_times": {"this_property": ["Our DFT code, r²SCAN single point with Bader charges (16 atoms, 147 k-points): 20 s on 16 vCPUs (AMD EPYC)."]}}